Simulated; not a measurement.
{"formula": "Mo3B2", "space_group": "P4/mbm", "property": "core-level binding energy in X-ray photoemission", "of": {"line": "B 1s"}, "method": {"name": "HSE06 without the valence electrons' spin–orbit coupling, with a core electron lifted to the Fermi level on one atom in a supercell of 40 atoms, and the valence electrons relaxed (ΔSCF)", "program": "dft", "known_error": "In our tests without moments, this calculation in HSE06 missed 25 measured lines of B to Ti by 0.45 eV on average, mostly on the low side."}, "notes": ["The energies are the calculation's own, with no measured line to set their scale. In the supercell, the DFT code's search for a lower state of the electrons was off. Satellites, vibrations and surfaces are left out."], "values": {"binding_energy_from_the_fermi_level_eV": 188.28, "counted_from": "the Fermi level"}, "structure": {"cell": {"a": 6.01, "c": 3.145}, "sites": [["Mo", "2a", 0, 0, 0], ["Mo", "4h", 0.1729, 0.6729, 0.5], ["B", "4g", 0.3877, 0.8877, 0]], "relaxed_in": "r²SCAN", "starting_structure": "a calculated one from the Materials Project"}, "ground_state": {"method": "r²SCAN", "program": "dft", "energy_above_hull_meV_per_atom": 21, "magnetic_order": "none"}, "notes_on_the_results": {"notes": ["The same calculation in plain r²SCAN gives 188.48 eV. Part of that difference is the core's own, and alike in all of the element's crystals."]}, "run_times": {"this_property": ["HSE06 single point (10 atoms, 300 k-points): 60 s on 16 vCPUs (AMD EPYC).", "HSE06 ΔSCF core-level binding energy from a ground state and a spin-polarised core-hole run (40 atoms, 75 k-points): 11 min on 32 vCPUs (AMD EPYC).", "r²SCAN single point (10 atoms, 300 k-points): 3 s on 4 vCPUs (AMD EPYC).", "r²SCAN ΔSCF core-level binding energy from a ground state and a spin-polarised core-hole run (40 atoms, 75 k-points): 50 s on 16 vCPUs (AMD EPYC).", "Together these used 6.4 vCPU-hours."]}}